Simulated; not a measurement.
{"material": "amorphous Ge₈Se₆₅Te₂₇", "nominal_atomic_percent": {"Ge": 8.0, "Se": 65.0, "Te": 27.0}, "how_its_cells_were_made": "A learned potential (a NEP) cooled 6 melts of about 100 atoms (starting temperature 1200 K) at 0.7 K/ps, under 0.3 GPa, and another, PET-MAD, annealed them. VASP, in r²SCAN+rVV10 without spin, then relaxed each glass's atoms and volume at 0 K. The melts were cooled under a load, which was chosen to bring six trial glasses near their measured densities. So fast a quench leaves more disorder than a real glass has, and the composition may really crystallise or unmix.", "cell": "Number 2 of 5. One cell's values scatter about the glass's.", "atoms_in_the_cell": {"Ge": 8, "Se": 65, "Te": 27}, "structure": {"method": "A learned potential's quench, last relaxed in r²SCAN+rVV10 by our DFT code.", "cubic_cell_side_angstrom": 14.757, "positions_angstrom": {"Ge": [[3.37, 14.0, 10.49], [7.53, 9.56, 10.99], [10.27, 4.83, 2.33], [7.89, 3.63, 14.66], [6.31, 12.63, 12.15], [14.18, 6.24, 12.9], [7.27, 0.19, 0.02], [13.56, 3.8, 10.43]], "Se": [[7.99, 2.97, 12.37], [5.01, 8.78, 8.7], [10.24, 10.95, 5.42], [13.84, 5.25, 0.26], [2.65, 0.9, 1.17], [10.42, 6.84, 1.03], [11.51, 3.14, 5.16], [0.56, 4.38, 11.96], [2.43, 1.31, 11.22], [6.4, 10.78, 2.97], [2.96, 5.68, 13.56], [2.44, 13.65, 8.28], [13.92, 11.46, 13.35], [0.71, 8.24, 13.16], [12.45, 11.02, 2.09], [3.73, 6.76, 0.77], [4.65, 4.33, 12.5], [10.53, 2.47, 8.1], [13.86, 4.89, 8.38], [12.38, 4.44, 3.4], [12.24, 8.72, 6.56], [14.1, 9.63, 11.83], [11.73, 14.21, 6.58], [8.8, 6.73, 12.88], [6.39, 5.1, 2.63], [1.65, 8.54, 6.16], [8.41, 7.65, 4.54], [8.01, 10.37, 8.78], [13.76, 13.54, 7.61], [8.72, 12.52, 12.05], [9.13, 10.25, 12.61], [7.96, 2.06, 3.96], [11.06, 6.65, 6.16], [9.71, 1.08, 9.76], [8.73, 0.82, 12.97], [7.47, 7.15, 10.97], [11.82, 9.2, 8.83], [12.23, 6.81, 11.7], [0.22, 1.78, 6.21], [9.95, 2.98, 0.9], [13.02, 1.59, 14.34], [4.3, 7.82, 4.14], [14.23, 9.96, 3.29], [6.16, 2.18, 0.77], [2.36, 12.26, 1.22], [3.43, 11.55, 7.86], [1.41, 1.96, 8.23], [7.45, 5.98, 14.74], [5.47, 10.45, 11.87], [8.87, 4.23, 7.94], [12.86, 14.35, 0.85], [4.31, 8.99, 0.27], [8.62, 13.92, 8.74], [13.79, 1.41, 10.25], [2.55, 10.0, 1.67], [2.79, 3.95, 3.68], [1.6, 7.14, 9.76], [8.68, 13.93, 1.68], [6.43, 7.5, 7.28], [5.73, 14.0, 10.28], [14.24, 11.49, 6.6], [2.65, 12.28, 11.97], [5.42, 11.98, 6.65], [5.48, 13.45, 14.24], [8.32, 12.43, 5.24]], "Te": [[12.03, 0.9, 12.04], [4.87, 5.84, 6.24], [12.06, 0.68, 4.38], [1.76, 4.5, 8.38], [6.48, 8.01, 2.9], [0.31, 13.4, 12.21], [11.4, 4.35, 11.76], [4.21, 1.91, 13.05], [4.37, 11.15, 4.37], [1.31, 1.92, 3.01], [8.6, 14.73, 6.25], [5.54, 1.84, 4.73], [4.07, 7.33, 10.55], [2.06, 0.23, 5.14], [4.91, 4.08, 8.54], [10.36, 11.34, 8.87], [14.63, 6.73, 5.5], [0.55, 12.04, 4.29], [12.9, 7.29, 1.43], [0.93, 9.23, 8.5], [10.12, 6.31, 8.55], [10.67, 13.22, 0.23], [5.84, 1.66, 7.46], [10.45, 9.8, 3.17], [8.29, 4.8, 4.26], [1.14, 5.89, 3.29], [3.96, 13.71, 2.81]]}}, "density": {"method": "The volume that VASP's r²SCAN+rVV10 gave after the learned potential's quench.", "known_error": "It was about 4% under the measured density in 32 chalcogenide glasses and films.", "g_per_cm3": 4.73}, "thermal_conductivity": {"method": "Calculated by the harmonic theory of Allen and Feldman, in r²SCAN+rVV10 without spin, by our plane-wave PAW DFT code. That relaxed the cell's atoms again at its volume, to 0.003 eV/Å, and found its force constants by perturbation theory, at 300 eV and Γ. They were interpolated to 4×4×4 wavevectors, with the long-ranged forces of the Born charges. A mode's diffusivity sums its couplings to the others by the heat flux, and we gave that sum's delta function a Gaussian's standard deviation of 0.32 meV, which is four spacings of the lower half of the modes. The modes have Bose–Einstein statistics, and the structure is frozen at every temperature. Anharmonicity, the long free paths of sound waves, any electrons' heat and a film's interfaces are left out.", "known_error": "It usually reads low, and it failed its check on changes. For about 35 chalcogenide glasses and films at room temperature, it gave a median of about 0.75 of the measured value, and 0.6 to 1.15 for eight in ten. Most bulk selenides read about 0.7, as did Ge₂Sb₂Te₅, the best-measured film, while one laboratory's films and two Te-rich glasses mostly read high. It followed the changes among bulk Ge–Ga–Se glasses, but among like tellurides it did worse than assuming none. Other temperatures are unchecked, and many such glasses soften or crystallise below 600 K.", "cautions": ["Some of these results are doubtful; see the notes after them."], "at_300_k_w_per_m_k": 0.139, "along_x_y_and_z_at_300_k_w_per_m_k": [0.12, 0.179, 0.119], "by_temperature_w_per_m_k": {"100 K": 0.131, "150 K": 0.136, "200 K": 0.138, "250 K": 0.139, "300 K": 0.139, "400 K": 0.14, "500 K": 0.14, "600 K": 0.14}, "notes_on_the_results": {"cautions": ["In this cell, some interpolated modes away from Γ are imaginary, and are left out."]}}, "dielectric_response": {"method": "Perturbation theory in r²SCAN+rVV10 by our DFT code, on one shifted k-point, with the ions' part from the harmonic modes at Γ. One soft mode can dominate that part in a cell.", "known_error": "These weren't checked against measurements, and defect levels in a quenched cell's gap can inflate them. In 99 chalcogenide cells the electronic constant was a median 6% above that of a method in VASP, and the static one 9%. In this cell, the program warned that the k-points may be too few for this response.", "electronic_dielectric_constant": 10.2, "static_dielectric_constant": 18.4, "mean_born_charges_e": {"Ge": 2.52, "Se": -0.73, "Te": 1.01}}, "notes_on_the_results": {"remarks": ["One melt gave no relaxation. The relaxation stalled."]}, "run_times": ["r²SCAN+rVV10 relaxation, perturbation theory with a field and Allen–Feldman sums in our DFT code (100 atoms): 1,237 s on 16 vCPUs (AMD EPYC)."]}